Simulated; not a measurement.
{"material": "amorphous Al₂O₃", "defect": "Ba in place of Al", "method": "These results are calculated by density functional theory, in the hybrid HSE06 unless a key names another functional. The film is modelled by 6 periodic cells, with no surface, which were chosen from 8 for a low energy and a wide gap. First the learned potential PET-MAD-S 1.6 quenched them from the melt at about 60 K/ps, with springs to keep hot anions from pairing. r²SCAN then aged each by keeping whichever of over 100 local disturbances lowered it, and r²SCAN+rVV10 relaxed it to zero stress. Plain r²SCAN then relaxed its atoms once more. Each site is a random Al atom of a cell. The film only relaxes about the defect, and isn't melted or annealed with it, so an impurity that was there during growth may be bonded otherwise. Our plane-wave PAW DFT code relaxed each charge at fixed volume and spin, first in r²SCAN (500 eV) from distorted starts and from the neighbouring charges' structures, and then in HSE06 (450 eV) from the best of those, at the k-point (¼, ¼, ¼), with Γ too for the band edges. Spin–orbit coupling and zero-point motion are left out. Charged cells have Kumagai and Oba's correction, and vertical levels that of Gake et al., both in our own code, with the film's dielectric constants from perturbation theory in r²SCAN, at Γ in one to three of its cells.", "known_error": "In our tests, mostly on vacancies, H and main-group guests in oxides and nitrides, a site's thermodynamic level in HSE06 moved by 0.05 eV in VASP at the same structures (root mean square), by 0.2 in a cell four times as large, and by 0.2 with 60% more starts, which moved a mean of six sites by 0.1. Most hardly moved, and a few by 1 eV or more. Those starts moved HSE06's vertical levels by 0.4 eV, and formation energies in both HSE06 and r²SCAN by 0.2, apart from two sites in Si₃N₄. Where we compared them, HSE06's gaps of such cells lay from about 1.5 eV under measured ones (SiO₂ and AlN) to about 1 over (Nb₂O₅), so whether a level near an edge is in a real film's gap isn't settled.", "check_against_measurements": "In HSE06, eleven vertical levels in amorphous oxides were 0.9 eV from measured absorption, photoemission and detrapping energies (root mean square), which misses our bar of 0.6, though an absorption also has the attraction that these leave out. The error in a change was 1.2 eV, against 2.1 for predicting none. HSE06's thermodynamic levels in two silicate glasses failed against redox potentials in melts: under 80% of pairs were in order, and changes were worse than predicting none. A melt compensates each charge and these cells don't, and the errors follow the defect's charge, by about 1 eV for each unit.", "definitions": "A level is the Fermi level at which two relaxed charges are equal in energy, whatever barrier lies between them. A vertical level keeps the atoms of its first charge, and has no attraction between electron and hole. Each method's edges are its own highest filled and lowest empty levels of the same cell with nothing added. They can be tail states, and they and the film's own traps can lie on the miscoordinated atoms that a fast quench leaves. U is the level at which a charge gains an electron less that at which it loses one. It is given only at sites where every carrier is on or beside the defect, and the spin on the Ba changes in both steps with no bond between anions made or broken, so its mean needn't be the difference of the mean levels. A carrier counts as spread if under about half of it lies in a sphere of 15 atoms' volume. So small a cell can't hold a shallow, hydrogen-like state. A state with no unpaired electron is spin-restricted. Each method has its own state of each charge, which is the lowest that it found, except that one with a spread carrier has to be 0.7 eV lower to count, and one with a carrier trapped elsewhere 0.5 eV. Charges that weren't tried can be lower, as the film itself can trap further carriers. A bond is any contact within 0.45 Å of the covalent radii's sum that no third atom bridges at over 80°. Formation energies have the Fermi level at the method's own valence edge, and exchange atoms with bcc Ba and fcc Al. They leave out what the glass itself gained, where undoing the defect shows a gain. If the Ba held all the change, its formal valence would be the charge plus 3. An atom's spin or share is that in its Voronoi cell.", "charges_tried": ["0", "−1"], "site": "5 of 6", "place_angstrom": [8.54, 0.95, 3.16], "bonds_of_the_Al_that_was_there_in_r2scan": "O at 1.70, O at 1.72, O at 1.75, O at 1.80 Å", "the_host_cells_atoms_by_number_of_bonds_in_r2scan": {"Al": {"4": 24, "5": 18, "6": 2}, "O": {"2": 4, "3": 58, "4": 4}}, "structure_before_relaxing_made_from_the_r2scan_host": {"lattice_angstrom": [[10.76, 0.053, -0.124], [0.053, 10.451, 0.085], [-0.123, 0.085, 10.452]], "positions_angstrom": {"Al1": [5.57, 2.21, 2.63], "Al2": [6.56, 7.58, 10.44], "Al3": [8.26, 2.24, 7.97], "Al4": [1.29, 0.27, 4.81], "Al5": [3.82, 8.8, 1.04], "Al6": [1.55, 2.89, 6.32], "Al7": [9.18, 9.46, 0.87], "Al8": [4.74, 8.93, 8.48], "Al9": [1.46, 7.59, 5.53], "Al10": [5.71, 5.03, 8.74], "Al11": [4.79, 2.95, 6.31], "Al12": [0.52, 2.79, 3.82], "Al13": [7.01, 4.79, 1.19], "Al14": [9.42, 7.19, 7.05], "Al15": [5.37, 8.27, 4.06], "Al16": [2.75, 3.85, 2.06], "Al17": [10.48, 10.25, 8.64], "Al18": [10.44, 5.08, 5.86], "Al19": [2.83, 6.94, 2.74], "Al20": [4.54, 10.47, 5.92], "Al21": [7.46, 10.22, 8.78], "Al22": [10.41, 4.63, 1.31], "Al23": [8.62, 9.51, 6.16], "Al24": [3.4, 6.16, 10.21], "Al25": [3.14, 4.82, 4.74], "Al26": [3.12, 3.59, 9.37], "Al27": [5.78, 2.25, 10.0], "Al28": [2.93, 1.21, 8.31], "Al29": [8.92, 5.18, 9.27], "Al30": [6.13, 7.31, 6.44], "Al31": [6.01, 5.14, 3.85], "Al32": [3.06, 6.56, 7.48], "Al33": [6.32, 10.14, 1.97], "Al34": [1.05, 0.19, 1.58], "Al35": [1.97, 8.87, 8.66], "Al36": [7.49, 4.44, 6.65], "Al37": [0.41, 7.01, 9.93], "Al38": [7.26, 1.35, 5.45], "Al39": [3.32, 0.72, 3.01], "Al40": [8.61, 3.69, 3.66], "Al41": [7.81, 7.52, 2.64], "Al42": [0.09, 2.44, 9.64], "Al43": [0.0, 8.19, 3.4], "O44": [5.49, 1.46, 5.67], "O45": [1.37, 1.04, 3.14], "O46": [6.76, 8.82, 3.2], "O47": [6.01, 1.39, 1.1], "O48": [0.59, 1.65, 5.54], "O49": [2.71, 6.13, 5.79], "O50": [1.42, 7.17, 3.69], "O51": [3.29, 5.27, 3.04], "O52": [8.05, 2.66, 6.27], "O53": [7.42, 4.56, 4.71], "O54": [8.45, 0.11, 4.7], "O55": [7.04, 1.45, 9.08], "O56": [8.14, 3.91, 8.41], "O57": [0.55, 8.76, 9.71], "O58": [2.18, 8.19, 7.05], "O59": [5.66, 6.67, 4.78], "O60": [8.12, 8.06, 0.96], "O61": [2.06, 6.72, 9.09], "O62": [5.58, 8.93, 0.88], "O63": [3.78, 5.03, 8.49], "O64": [10.69, 9.37, 1.88], "O65": [9.83, 6.63, 8.74], "O66": [9.94, 9.14, 7.24], "O67": [5.09, 0.41, 3.1], "O68": [5.96, 3.98, 10.24], "O69": [1.73, 2.61, 9.02], "O70": [7.2, 2.04, 3.66], "O71": [0.63, 9.15, 4.82], "O72": [3.06, 0.19, 4.79], "O73": [4.6, 7.49, 7.51], "O74": [3.69, 2.42, 2.53], "O75": [8.96, 9.92, 9.63], "O76": [0.31, 1.04, 0.32], "O77": [3.44, 9.02, 9.66], "O78": [9.87, 1.58, 8.32], "O79": [6.56, 5.89, 7.41], "O80": [1.49, 0.12, 8.21], "O81": [6.68, 6.2, 2.35], "O82": [2.82, 10.17, 1.64], "O83": [3.09, 4.43, 0.42], "O84": [3.17, 2.38, 6.88], "O85": [5.46, 9.03, 5.64], "O86": [3.96, 8.22, 3.06], "O87": [7.87, 7.94, 6.38], "O88": [8.11, 0.08, 1.75], "O89": [8.69, 4.37, 1.95], "O90": [10.12, 4.03, 10.1], "O91": [0.2, 6.18, 1.0], "O92": [7.58, 5.92, 10.23], "O93": [5.14, 6.53, 10.01], "O94": [4.21, 10.43, 7.67], "O95": [2.98, 7.2, 1.03], "O96": [8.94, 5.47, 6.64], "O97": [10.19, 4.22, 4.36], "O98": [4.72, 4.14, 5.0], "O99": [0.75, 4.2, 7.04], "O100": [7.59, 0.22, 7.0], "O101": [0.03, 6.78, 6.06], "O102": [9.26, 7.51, 3.5], "O103": [5.93, 3.94, 2.46], "O104": [5.82, 3.59, 7.51], "O105": [4.11, 2.1, 9.4], "O106": [0.99, 3.67, 2.22], "O107": [6.44, 8.82, 8.99], "O108": [2.01, 3.51, 4.68], "O109": [9.7, 2.19, 3.15], "Ba110": [8.54, 0.95, 3.16]}}, "gap_in_hse06_ev": 5.31, "gap_in_r2scan_ev": 4.22, "levels": [{"charges": "0/−1", "above_valence_edge_in_hse06_ev": 1.17, "below_conduction_edge_in_hse06_ev": 4.14, "above_valence_edge_in_r2scan_ev": 0.41, "notes_on_hse06": ["Here the spin changes on the atoms beside the Ba, and hardly on the Ba itself."]}], "vertical_levels": [{"from_charge": "0", "to_charge": "−1", "above_valence_edge_in_hse06_ev": 2.72, "below_conduction_edge_in_hse06_ev": 2.59}, {"from_charge": "−1", "to_charge": "0", "above_valence_edge_in_hse06_ev": -0.02, "below_conduction_edge_in_hse06_ev": 5.34, "notes_on_hse06": ["Here it lies within the valence band."]}], "states_in_hse06": [{"charge": "0", "unpaired_electrons": 1, "carriers": "on or beside the defect", "lowest_of_the_charges_tried_at_fermi_levels": "below 1.17 eV", "formation_energy_in_r2scan_ev": 4.17, "bonds_of_the_added_Ba": "O at 2.38, O at 2.59, O at 2.64, O at 2.66, O at 2.71, O at 2.71, O at 2.85, O at 3.11, O at 3.12, O at 3.21, O at 3.23 Å", "atoms_with_most_spin": [{"atom": "O109", "spin": 0.87, "from_the_added_atom_angstrom": 2.6, "bonds": "Al at 1.85, Al at 1.99, Ba at 2.59 Å"}], "other_minima": [{"uncorrected_energy_over_this_in_hse06_ev": 0.08, "unpaired_electrons": 1}, {"uncorrected_energy_over_this_in_hse06_ev": 0.74, "unpaired_electrons": 1}], "unpaired_electrons_tried_in_either_method": [1], "starts": {"HSE06": 4, "r²SCAN": 9}, "largest_force_ev_per_angstrom": 0.013, "relaxed_positions_of_atoms_that_moved_over_0.15_angstrom": {"Al3": [8.19, 2.0, 7.79], "Al7": [9.17, 9.24, 0.96], "Al13": [6.88, 4.87, 1.12], "Al21": [7.49, 10.15, 8.94], "Al27": [5.65, 2.19, 9.96], "Al29": [8.9, 5.13, 8.98], "Al38": [7.32, 1.42, 5.02], "Al42": [0.16, 2.5, 9.49], "O56": [8.13, 3.66, 8.42], "O60": [8.13, 7.85, 0.92], "O69": [1.76, 2.65, 8.82], "O70": [7.18, 2.32, 3.52], "O76": [0.42, 1.27, 0.37], "O88": [8.03, -0.14, 1.63], "O92": [7.51, 5.77, 10.05], "O96": [8.95, 5.4, 6.93], "O100": [7.75, 0.24, 7.24], "O103": [5.81, 4.04, 2.38], "Ba110": [8.62, 2.01, 0.76]}}, {"charge": "−1", "unpaired_electrons": 0, "lowest_of_the_charges_tried_at_fermi_levels": "above 1.17 eV", "formation_energy_in_r2scan_ev": 4.58, "correction_included_in_hse06_ev": -0.01, "bonds_of_the_added_Ba": "O at 2.38, O at 2.46, O at 2.63, O at 2.69, O at 2.78, O at 2.78, O at 2.92, O at 2.98, O at 3.21 Å", "unpaired_electrons_tried_in_either_method": [0], "starts": {"HSE06": 1, "r²SCAN": 7}, "largest_force_ev_per_angstrom": 0.046, "relaxed_positions_of_atoms_that_moved_over_0.15_angstrom": {"Al3": [8.2, 2.0, 7.81], "Al7": [9.18, 9.19, 0.96], "Al10": [5.85, 5.01, 8.8], "Al21": [7.51, 10.17, 9.01], "Al23": [8.49, 9.56, 6.24], "Al29": [8.92, 5.12, 8.96], "Al38": [7.34, 1.42, 4.99], "Al42": [0.17, 2.49, 9.51], "O54": [8.24, -0.01, 4.75], "O55": [7.03, 1.38, 9.23], "O56": [8.15, 3.67, 8.39], "O60": [8.13, 7.8, 0.91], "O69": [1.78, 2.65, 8.86], "O70": [7.14, 2.31, 3.5], "O75": [9.06, 9.86, 9.76], "O76": [0.44, 1.24, 0.37], "O88": [8.0, -0.21, 1.6], "O92": [7.48, 5.76, 9.98], "O96": [8.97, 5.41, 6.93], "O100": [7.75, 0.23, 7.3], "O103": [5.8, 4.04, 2.38], "Ba110": [8.7, 1.97, 0.99]}}]}